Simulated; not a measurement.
{"formula": "TlSrMnCl5", "space_group": "C2/c", "property": "magnetocrystalline anisotropy and orbital moments", "method": {"name": "r²SCAN with spin–orbit coupling, in the projected form, by second variation", "program": "dft", "known_error": "On insulators with first-row d³ or high-spin d⁵ ions in our tests, it missed the measured anisotropy by up to 0.35 meV per magnetic atom. On eight of those in the DFT code, second variation missed by up to 0.13 meV, which was half of that crystal's measured value, and gave the wrong sign for one with a tiny anisotropy. r²SCAN has no unique form for spins that can tilt. On 60 random magnets with small cells, in the DFT code but with older PAW data and coarser k-meshes, the spin–orbit part in its multicollinear form, which we trust less, differed from the projected form's by a median of 21%, and had the other sign for 6. In the projected form, second variation came within 10% of self-consistent runs for 56 of the 58 of those that had both."}, "notes": ["These values belong to the calculated collinear order, which may well not be the real one, and another order would have others.", "With so heavy an element, second variation can be a third off a self-consistent result.", "The anisotropy is for 0 K, and includes the dipolar energy. We haven't tested the orbital moments against measurements.", "An element's sites are numbered as they come in the structure.", "The remaining notes are on the crystal's structure and ground state.", "In our tests on five chlorides and bromides, the gap in r²SCAN with a U was up to 1.5 eV too narrow.", "With spin–orbit coupling a gap in r²SCAN+U+rVV10 is usually too narrow, so it needn't be nearer the real one than the gap without.", "r²SCAN+U+rVV10 can choose the wrong magnetic order, or give one to a crystal that really has none."], "caution": "Some of these results are doubtful; see the notes after them.", "values": {"anisotropy_constant_MJ_per_m3": 0.025, "anisotropy_energy_meV_per_magnetic_atom": 0.038, "easy_axis": "[1 0 −0.05]", "hard_axis": "[0.46 0 1]", "direction_is_clear_of_the_known_error": false, "orbital_moments_μB": {"spins along [1 0 −0.05]": {"Mn": 0.005}, "spins along b": {"Mn": 0.004}}}, "structure": {"cell": {"a": 8.912, "b": 12.336, "c": 9.767, "beta": 111.52}, "sites": [["Tl", "4e", 0, 0.3513, 0.25], ["Sr", "4a", 0, 0, 0], ["Mn", "4e", 0, 0.6799, 0.25], ["Cl", "4e", 0, 0.1075, 0.25], ["Cl", "8f", 0.1306, 0.2076, 0.631], ["Cl", "8f", 0.1705, 0.4289, 0.9474]], "relaxed_in": "r²SCAN+U+rVV10 (U = 1.7 eV on Mn)", "starting_structure": "a calculated one from the Alexandria database"}, "ground_state": {"method": "r²SCAN+U+rVV10", "program": "dft", "energy_above_hull_meV_per_atom": 99, "magnetic_order": "antiferromagnetic", "kind_of_order_is_decided_in_this_method": false}, "notes_on_the_results": {"notes": ["In the calculated order, spins are opposed in all of the Mn–Mn pairs at 5.54 Å and in all at 6.60 Å. The real crystal's pattern can be another.", "Spin–orbit coupling is added to the collinear state by second variation. In r²SCAN the spin moments within atomic spheres are Mn ±4.30, Cl2 ±0.04, Cl3 ±0.04 μB. This calculation leaves out the U, so its moments and gap differ from the ground state's. Without spin–orbit coupling, and on a rough k-mesh, the gap is about 4.1 eV.", "The easiest direction comes out as [1 0 −0.05]. Spins along b cost 0.0385 meV per magnetic atom more, and along [0.46 0 1], the hardest, 0.0567. The barrier between the first two is K = 0.0247 MJ/m³, to within about 0.0014 from the k-points and their smearing. K is less than semilocal functionals usually miss by in an insulator, so which direction is easier isn't settled.", "In meV per magnetic atom, the energy along b less that along [1 0 −0.05] is made of +0.040 from spin–orbit coupling in second variation and −0.002 from the dipolar fields between the atoms (without a sample's shape). Half the change in each element's spin–orbit energy is Tl +0.010, Sr +0.001, Mn +0.022, Cl +0.008. That splits what two elements cause together equally between them, and would add up to the first part if second order were exact.", "Orbital moments are means over a site's atoms, projected on orthogonalised (Löwdin) atomic orbitals, in second variation, and positive where parallel to the atom's spin.", "The dipolar part is summed over the spin density of the run without spin–orbit coupling. It leaves out each atom's field on itself, taking an atom to be all the points that lie nearest to it. With touching spheres as the atoms, it would be +0.000 meV per magnetic atom, in place of −0.002.", "In its projected form, r²SCAN sees the spin density only along the direction that is being tested, so a tilt of the spins away from that direction has no exchange field.", "The finest k-mesh has 216 points, with a smearing of 0.05 eV. The directions are compared by their free energies at that smearing. The PAW data and the cutoff, of 528 eV, are the defaults of the DFT code.", "The remaining notes are on the crystal's structure and ground state.", "The magnetic order is undecided, since the lowest states are too close to rank with confidence.", "The gap depends on the order: in r²SCAN+U+rVV10 and on the same k-points, another state, with a net moment of 5.0 μB per formula unit, has a gap that is 0.05 eV narrower."]}, "run_times": {"this_property": ["r²SCAN single point (16 atoms, 3×3×3 k-mesh, spin-polarised): 29 s on 4 vCPUs (Intel Xeon).", "NumPy and SciPy, dipolar sum over the spin density: 15 s on 4 vCPUs (Intel Xeon).", "r²SCAN single point with force-theorem magnetic anisotropy, continued from the converged state (16 atoms, 3×3×3 k-mesh, 6×6×6 k-mesh for the non-self-consistent bands, spin-polarised): 3.4 min on 4 vCPUs (Intel Xeon).", "Together these used 16 vCPU-minutes."]}}